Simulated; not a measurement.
{"title": "Infrared bands before and after a step. SiH₂Cl₂(g) → SiHCl₂* + H*, at the two atoms of one dimer (bare Si and bare Si) on Si₀.₅Ge₀.₅(001)-2×1", "sort": "dissociative adsorption", "process": "epitaxy on Si₀.₅Ge₀.₅ from the vapour, or its doping, pretreatment or contamination", "equation": "SiH₂Cl₂(g) → SiHCl₂* + H*", "surface": "Si₀.₅Ge₀.₅(001)-2×1: rows of dimers, eight to a cell. It is clean. The site is the two atoms of one dimer (Si and Si), which are bare. In the equation, * marks a group on the surface.", "molecules": ["dichlorosilane"], "series": [{"series": "dissociative adsorption, as the crystal changes (reaction: SiH₂Cl₂(g) → SiHCl₂* + H*; face: (001)-2×1; cover of the other sites: none; site: the two atoms of one dimer)", "what_changes": "the crystal", "here": "Si₀.₅Ge₀.₅, at the two atoms of one dimer (bare Si and bare Si)"}, {"series": "dissociative adsorption, as the strain changes (reaction: SiH₂Cl₂(g) → SiHCl₂* + H*; crystal: Si₀.₅Ge₀.₅; face: (001)-2×1; cover of the other sites: none; at the two atoms of one dimer (bare Si and bare Si))", "what_changes": "the strain", "here": "none"}, {"series": "dissociative adsorption, as the reaction changes (crystal: Si₀.₅Ge₀.₅; face: (001)-2×1; cover of the other sites: none; at the two atoms of one dimer (bare Si and bare Si))", "what_changes": "the reaction", "here": "SiH₂Cl₂(g) → SiHCl₂* + H*"}], "method": {"structures": "The slab has 7 atomic layers, and was built at the weighted mean of the r²SCAN+rVV10 lattice constants of Si and Ge. Its atoms are in one fixed random arrangement, apart from the site's, and other arrangements would give other values. Its lowest two layers are held, as is the underside's ending of H. The top's reconstruction and cover were chosen, and weren't tested against others. A learned potential (or in a few steps a rule) proposed the step's product, and r²SCAN+rVV10 in our DFT code relaxed it and the surface before the step. Lower forms may exist. The periodic cell is 15.69 by 15.69 Å at 90°, with about 10 Å of vacuum along z. For this record each method relaxed all but the 64 held atoms again, in that same cell, by our quasi-Newton optimiser on VASP's forces, to 0.015 eV/Å unless a doubt says otherwise.", "dft": "Plane-wave PAW DFT in VASP 6.6.1, with a cutoff of 520 eV, the single k-point (0.25, 0.25), Gaussian smearing of 0.02 eV, a dipole correction, and no spin unless a note says so. The slab's Ge has no semicore shells, but for some or all of the atoms that move. A value is r²SCAN+rVV10's unless it names another method.", "vibrations": "Each method's force constants are from central differences of its forces, at ±0.03 Å, or ±0.015 Å for an H on C, N, O, F or another H. Only the atoms whose positions are listed move: the added and the reacting groups, some other groups whose bond to H the step stretches, shortens or turns, and some of the atoms that hold them. The others are held in place, and atoms that a translation of the slab relates share their constants.", "bands": "A band gathers nearby modes with one assignment, and gives their summed intensity and their mean wavenumber, weighted by the intensities of r²SCAN+rVV10's modes. Another method's modes, and those with every moving H replaced by D, are matched by overlap, and left out where that is poor. Modes under 300 cm⁻¹ aren't given, nor the slab's own, nor most that are dark because like groups move out of phase. A band's coupling is the kinetic energy that the held neighbours would have as free masses, as a share of its own. It's stated from 4%, where the band is less sure, and the band is left out from 8%, or from 30% for a ligand's own motion. Some that are given still lie among the slab's own phonons, and would mix with them.", "assignments": "Our code makes the assignments, by each bond's share of the potential energy and the bends' kinetic energies. Shares are rough for bends, and for bonds in a ring or a bridge, so a name with a share under half is unsure too. “On” lists a group's bonded neighbours, and a dash says nothing of a bond's order. Symmetric and antisymmetric compare a bridge's bonds to like atoms, and otherwise the like bonds of the atom that is named first. A force constant is the Cartesian one between the bond's two atoms, along the bond, and not a valence one.", "intensities": "An intensity is the usual double-harmonic one, per mole of cells, for only the named directions of the field. The normal one is from the slope of the whole cell's dipole, so it includes the slab's screening, and is that for a field in the vacuum. That slope is found from the forces in fields of ±0.1 V/Å. The in-plane one sums both directions, from PBEsol's Born charges by perturbation theory, with no dipole correction. These are rough on so few k-points, and what their sum misses zero by is taken off the slab's own heavy atoms. ", "anharmonicity": "“With anharmonicity” is an estimate for stretches of H, which takes each bond as a Morse oscillator whose exponent is from DFT's forces at ±0.06 Å, with one exponent for all of a carbon's H. It's rough for hydrogen-bonded groups."}, "known_errors": ["Against 31 measured bands of groups on semiconductors, r²SCAN+rVV10's wavenumbers (with anharmonicity for stretches of H, and otherwise harmonic) are a median 0.6% off, or 12 cm⁻¹, with 12 too high. 30 are within 6%, and the worst is 7% off. Of 23 differences of 20 cm⁻¹ or more between like bands, 23 have the right sign, and their median error is 30%. That passed our marks, which were a median of 2.5%, nine in ten within 6%, four signs in five, and differences to 50%.", "Intensities weren't checked on surfaces. In 21 measured bands of 8 small gases, r²SCAN+rVV10's are a median 18% off, and lie between 0.7 and 1.6 times the measured ones, which are themselves unsure by 10 to 20%.", "On 10 structures, letting one more shell of atoms move moved the bands above 1200 cm⁻¹ by a median of under 0.1% (at most 0.9%), and moved or split the lower ones by a median 0.7% (at most 7.4%). The former's intensities of over 10 km/mol changed by a median of under 1% (at most 87%).", "On 10 structures, a cutoff of 800 eV with finer grids (or on a metal a finer k-mesh and semicore shells) moved the bands above 1200 cm⁻¹ by a median 0.4% (at most 0.9%), and moved or split the lower ones by a median 0.2% (at most 2.1%). The former's intensities of over 10 km/mol changed by a median 3% (at most 25%).", "Wavenumbers are unscaled, and are for this one structure at rest, with its periodic images moving in phase. Overtones, Fermi resonances, line widths, temperature, other conformers and sites, and coupling to groups that are held are all left out."], "after_the_step": {"moving_atoms": "Si₃H₂Cl₂", "modes_given": "9 of 21", "bands": [{"assignment": "Si–H stretch of SiH on two Cl and Si", "at": "Si145", "modes": 1, "harmonic_per_cm": {"r²SCAN+rVV10": 2211, "rev-vdW-DF2": 2134, "PBEsol": 2145}, "with_anharmonicity_per_cm": 2131, "harmonic_with_D_per_cm": 1591, "normal_intensity_km_per_mol": {"r²SCAN+rVV10": 0.7, "rev-vdW-DF2": 0.8, "PBEsol": 1.1}, "in_plane_intensity_km_per_mol": {"PBEsol": 140}, "bond_Å": {"r²SCAN+rVV10": 1.481, "rev-vdW-DF2": 1.494, "PBEsol": 1.496}, "force_constant_eV_per_Å2": 17.1}, {"assignment": "Si–H stretch of SiH on two Ge and Si", "at": "Si12", "modes": 1, "harmonic_per_cm": {"r²SCAN+rVV10": 2160, "rev-vdW-DF2": 2077, "PBEsol": 2092}, "with_anharmonicity_per_cm": 2081, "harmonic_with_D_per_cm": 1554, "normal_intensity_km_per_mol": {"r²SCAN+rVV10": 10, "rev-vdW-DF2": 10, "PBEsol": 7.9}, "in_plane_intensity_km_per_mol": {"PBEsol": 10}, "bond_Å": {"r²SCAN+rVV10": 1.492, "rev-vdW-DF2": 1.506, "PBEsol": 1.507}, "force_constant_eV_per_Å2": 16.2}, {"assignment": "bend of SiH on two Cl and Si", "at": "Si145", "modes": 1, "harmonic_per_cm": {"r²SCAN+rVV10": 779, "rev-vdW-DF2": 744, "PBEsol": 737}, "normal_intensity_km_per_mol": {"r²SCAN+rVV10": 1.0, "rev-vdW-DF2": 1.2, "PBEsol": 1.6}, "in_plane_intensity_km_per_mol": {"PBEsol": 51}}, {"assignment": "bend of SiH on two Cl and Si", "at": "Si145", "modes": 1, "harmonic_per_cm": {"r²SCAN+rVV10": 743, "rev-vdW-DF2": 711, "PBEsol": 705}, "harmonic_with_D_per_cm": 579, "normal_intensity_km_per_mol": {"r²SCAN+rVV10": 71, "rev-vdW-DF2": 65, "PBEsol": 65}, "in_plane_intensity_km_per_mol": {"PBEsol": 70}}, {"assignment": "bend of SiH on two Ge and Si", "at": "Si12", "modes": 2, "harmonic_per_cm": {"r²SCAN+rVV10": 611, "rev-vdW-DF2": 579, "PBEsol": 574}, "harmonic_with_D_per_cm": 461, "normal_intensity_km_per_mol": {"r²SCAN+rVV10": 0.8, "rev-vdW-DF2": 0.8, "PBEsol": 0.9}, "in_plane_intensity_km_per_mol": {"PBEsol": 720}}, {"assignment": "antisymmetric Si–Cl stretch of Cl on Si", "at": "Cl146 Cl147", "modes": 1, "harmonic_per_cm": {"r²SCAN+rVV10": 561, "rev-vdW-DF2": 533, "PBEsol": 552}, "normal_intensity_km_per_mol": {"r²SCAN+rVV10": 2.3, "rev-vdW-DF2": 3.7, "PBEsol": 2.7}, "in_plane_intensity_km_per_mol": {"PBEsol": 110}, "bond_Å": {"r²SCAN+rVV10": 2.054, "rev-vdW-DF2": 2.075, "PBEsol": 2.061}, "force_constant_eV_per_Å2": 14.5}, {"assignment": "symmetric Si–Cl stretch of Cl on Si", "at": "Cl146 Cl147", "share_percent": 60, "mixed_with": "Si–Si stretch of SiH on two Cl and Si (31%)", "modes": 1, "harmonic_per_cm": {"r²SCAN+rVV10": 534, "rev-vdW-DF2": 510, "PBEsol": 521}, "normal_intensity_km_per_mol": {"r²SCAN+rVV10": 22, "rev-vdW-DF2": 18, "PBEsol": 22}, "in_plane_intensity_km_per_mol": {"PBEsol": 12}, "bond_Å": {"r²SCAN+rVV10": 2.056, "rev-vdW-DF2": 2.077, "PBEsol": 2.062}, "force_constant_eV_per_Å2": 14.4}, {"assignment": "Si–Si stretch of SiH on two Cl and Si", "at": "Si145", "share_percent": 32, "mixed_with": "motion of the slab's own bonds (31%); symmetric Si–Cl stretch of Cl on Si (29%)", "modes": 1, "harmonic_per_cm": {"r²SCAN+rVV10": 448, "rev-vdW-DF2": 430, "PBEsol": 436}, "normal_intensity_km_per_mol": {"r²SCAN+rVV10": 5.6, "rev-vdW-DF2": 6.1, "PBEsol": 4.2}, "in_plane_intensity_km_per_mol": {"PBEsol": 4.5}, "bond_Å": {"r²SCAN+rVV10": 2.318, "rev-vdW-DF2": 2.327, "PBEsol": 2.326}, "force_constant_eV_per_Å2": 9.9}], "agreement": "rev-vdW-DF2's wavenumbers lie a mean 4.4% below r²SCAN+rVV10's, and it agrees on the order of 11 of 11 pairs of bands 20 to 200 cm⁻¹ apart. PBEsol's wavenumbers lie a mean 3.7% below r²SCAN+rVV10's, and it agrees on the order of 11 of 11 pairs of bands 20 to 200 cm⁻¹ apart.", "positions_Å": "Si11 8.70 7.95 13.87; Si12 11.10 7.90 13.91; Si145 7.79 8.08 16.00; Cl146 8.46 6.50 17.12; Cl147 8.39 9.85 16.86; H148 11.55 7.97 15.33; H149 6.31 8.06 16.04"}, "difference_spectrum": {"about": "r²SCAN+rVV10's harmonic spectrum of the moving groups alone, after the step less before, for a field along the normal, with Gaussian lines 20 cm⁻¹ wide at half height. These are its largest peaks above 950 cm⁻¹ that come from the bands given, each as the km/mol of one line of the same height. A band that only shifts makes a loss beside a gain, though one of the two can be too low or too weak to be listed. Gases aren't included. Nor are any groups that were held, whose intensities can change by as much or more, as an adsorbate screens or turns them.", "peaks": [{"per_cm": 2160, "gain": 10, "mostly": "Si–H stretch of SiH on two Ge and Si"}]}, "notes": ["No bands were calculated before the step, where the reacting site has only bare atoms."], "run_times": ["r²SCAN+rVV10 relaxation in VASP, after a rough warm-up in PBEsol (149 atoms): 1,804 s on 32 vCPUs (AMD EPYC).", "r²SCAN+rVV10 force constants and dipole derivatives by finite differences in VASP, after a rough warm-up in PBEsol, 2 runs (149 atoms): 6,401 to 10,734 s each on 32 vCPUs (AMD EPYC).", "r²SCAN+rVV10 forces in two fields along the normal in VASP, after a rough warm-up in PBEsol (149 atoms): 859 s on 32 vCPUs (AMD EPYC).", "rev-vdW-DF2 relaxation in VASP, after a rough warm-up in PBEsol (149 atoms): 3,747 s on 16 vCPUs (Intel Xeon).", "rev-vdW-DF2 force constants and dipole derivatives by finite differences in VASP, after a rough warm-up in PBEsol (149 atoms): 15,314 s on 16 vCPUs (Intel Xeon).", "rev-vdW-DF2 forces in two fields along the normal in VASP, after a rough warm-up in PBEsol (149 atoms): 1,396 s on 16 vCPUs (AMD EPYC).", "PBEsol relaxation in VASP, after a rough warm-up in PBEsol (149 atoms): 1,430 s on 16 vCPUs (AMD EPYC).", "PBEsol force constants and dipole derivatives by finite differences in VASP, after a rough warm-up in PBEsol (149 atoms): 8,410 s on 16 vCPUs (AMD EPYC).", "PBEsol Born charges by perturbation theory in VASP, after a rough warm-up in PBEsol (149 atoms): 3,383 s on 16 vCPUs (AMD EPYC).", "PBEsol forces in two fields along the normal in VASP, after a rough warm-up in PBEsol (149 atoms): 780 s on 16 vCPUs (AMD EPYC)."]}